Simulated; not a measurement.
{"material": "amorphous Ta₅₃Si₂₅Sr₂₂ oxide", "family": "amorphous high-κ oxides", "design": {"base": "Ta", "second": "Sr", "second_percent": 22, "third": "Si", "third_percent": 25, "fourth": null, "fourth_percent": 0, "nitrogen": 0}, "nominal_atomic_percent": {"O": 67.16, "Si": 8.21, "Sr": 7.22, "Ta": 17.41}, "method": "One cell of this glass, which learned potentials quenched from the melt and DFT then relaxed. One cell's values scatter about the glass's. Springs kept the hot anions from pairing. So fast a quench leaves more disorder than a real glass has, and the composition may really crystallise or unmix. VASP then calculated the cells in r²SCAN+rVV10 at one k-point, without spin. A cell counts as relaxed if no force is over 0.15 eV/Å. A learned potential proposes how the ions follow a strain or a field, and directions in which it slides are pinned. That can leave one cell's modulus a fifth too high. The moduli are Voigt's averages, an upper bound. Neighbours are counted within 1.32 times the cation's usual distance to its three nearest anions, and their means are over the cations. The mean bond length averages each kind of bond's median. The formation energy is from the elements' crystals and molecules, whose runs had their own cutoff and k-meshes, with no correction. The electrons' responses are plain r²SCAN's. The spectrum is of independent electrons on a finer mesh, with the empty bands raised by HSE06's shift. Tauc's line is fitted where α is 30,000 to 200,000 per cm, and no gap is given where it ends well below the cells' lowest transitions. The index is at 633 nm, from ε∞ in a finite field, with that spectrum's dispersion.", "check_against_measurements": {"summary": "Against measurements on dense films and bulk glasses of oxides and oxynitrides, this method's mean error, and its root-mean-square error in a change, were: density 1% low and 5% (45 cases); Young's modulus 18% low and 21% (29 cases); index 1% high and 3% (34 cases); dielectric constant κ 3% low and 37% (76 cases); Tauc gap 13% low and 23% (31 cases, and 1 with no value). Over amorphous materials of all sorts, they were 1% high and 2% for 50 bond lengths, and 1% high and 13% for 53 coordination numbers. No formation energy or thermal conductivity was compared.", "properties": {"density": {"bar": "met", "least_change_taken_as_resolved": "12%"}, "Young's modulus": {"bar": "missed, with an error in a change of 21% (23% among films), against a bar of 11% and 64% for predicting no change", "least_change_taken_as_resolved": "26%"}, "refractive index": {"bar": "missed, with an error in a change of 4.1% among films, against a bar of 3.5% and 19% for predicting no change", "least_change_taken_as_resolved": "7%"}, "dielectric constant κ": {"bar": "missed, with an error in a change of 37% (45% among films), against a bar of 15% and 90% for predicting no change", "least_change_taken_as_resolved": "57%"}, "Tauc gap": {"bar": "missed, with an error in a change of 23%, against a bar of 9% and 39% for predicting no change", "least_change_taken_as_resolved": "26%"}, "mean bond length": {"bar": "missed, with an error in a change of 2.7% among films, against a bar of 2% and 22% for predicting no change", "least_change_taken_as_resolved": "4%"}, "mean coordination number": {"bar": "missed, with an error in a change of 13% (15% among films), against a bar of 10% and 69% for predicting no change", "least_change_taken_as_resolved": "17%"}}}, "atoms_in_the_cell": {"O": 69, "Si": 8, "Sr": 8, "Ta": 18}, "density_g_per_cm3": 5.947, "youngs_modulus_gpa": 69.563, "mean_coordination": 5.735, "mean_bond_length_angstrom": 2.1, "formation_energy_ev_per_atom": -3.113, "static_dielectric_constant": 12.31, "refractive_index": 1.867, "tauc_gap_ev": 5.182, "bulk_modulus_gpa": 52.427, "shear_modulus_gpa": 27.197, "electronic_dielectric_constant": 3.381, "hse06_gap_between_levels_at_gamma_ev": 5.043, "failures": [], "structure_from_the_learned_potential": {"cubic_cell_side_angstrom": 11.433, "positions_angstrom": {"O": [[10.505, 5.911, 8.215], [8.58, 10.991, 2.5], [9.306, 8.532, 1.352], [0.53, 9.377, 1.507], [10.262, 10.551, 11.354], [5.825, 5.372, 10.039], [8.872, 1.677, 7.079], [3.397, 10.968, 6.251], [8.605, 2.274, 1.504], [8.483, 5.972, 0.366], [0.781, 6.026, 11.086], [0.903, 10.68, 7.338], [10.499, 0.903, 5.475], [1.592, 2.112, 2.788], [7.95, 3.08, 3.956], [5.404, 6.414, 5.565], [2.818, 10.625, 0.808], [4.137, 4.941, 1.005], [9.003, 5.926, 3.058], [8.017, 0.775, 4.713], [7.907, 10.077, 10.102], [6.444, 7.636, 1.232], [5.216, 9.383, 4.465], [8.04, 3.609, 10.403], [11.392, 4.041, 9.95], [5.926, 1.597, 2.545], [11.267, 7.517, 5.815], [4.558, 3.928, 3.555], [2.931, 0.531, 8.822], [3.46, 4.841, 6.1], [1.475, 9.163, 4.91], [6.101, 8.586, 7.089], [3.606, 2.206, 1.308], [1.526, 3.846, 0.805], [3.367, 8.679, 2.728], [6.397, 7.81, 9.641], [7.292, 7.967, 3.569], [1.158, 10.145, 10.124], [7.201, 10.905, 7.506], [3.263, 11.041, 3.457], [5.201, 10.051, 1.777], [10.263, 8.518, 3.727], [10.414, 4.303, 1.005], [8.648, 7.402, 6.764], [2.213, 5.759, 3.702], [1.431, 1.316, 0.132], [1.63, 1.022, 5.141], [6.858, 4.332, 1.697], [5.588, 2.841, 11.214], [4.591, 6.707, 8.125], [5.005, 10.176, 9.386], [4.436, 3.767, 8.515], [3.835, 7.327, 10.498], [0.956, 7.559, 8.502], [11.214, 0.339, 2.015], [10.682, 2.693, 3.898], [9.544, 4.167, 5.931], [2.818, 2.589, 6.893], [5.697, 1.635, 6.144], [9.921, 8.826, 9.047], [11.178, 10.563, 4.035], [10.258, 9.679, 6.304], [4.762, 6.659, 3.09], [0.331, 1.643, 7.699], [2.045, 4.82, 8.265], [3.601, 8.171, 6.245], [6.029, 1.536, 9.093], [7.153, 3.452, 7.89], [9.814, 11.384, 8.914]], "Si": [[11.235, 9.057, 4.974], [1.995, 2.345, 1.247], [9.523, 10.15, 9.96], [3.609, 10.19, 2.118], [5.113, 6.803, 9.705], [4.991, 7.447, 6.738], [0.247, 4.469, 0.044], [3.248, 4.03, 7.471]], "Sr": [[7.683, 5.676, 5.076], [3.984, 1.7, 4.414], [11.151, 5.374, 4.084], [9.598, 3.594, 8.416], [2.699, 6.834, 1.148], [2.783, 9.174, 8.716], [4.379, 0.668, 10.791], [7.687, 9.7, 5.324]], "Ta": [[5.57, 8.346, 2.77], [0.755, 5.859, 9.123], [10.266, 7.76, 7.452], [10.263, 9.963, 2.3], [10.686, 0.154, 7.256], [8.465, 4.06, 0.716], [5.079, 3.552, 1.522], [0.859, 10.858, 0.286], [9.226, 2.47, 5.198], [6.092, 3.581, 9.48], [0.319, 1.057, 3.832], [7.71, 1.307, 2.874], [6.563, 9.518, 8.836], [8.232, 7.133, 1.831], [3.901, 5.489, 4.347], [6.901, 1.389, 7.427], [2.134, 0.833, 7.251], [3.302, 9.633, 4.958]]}}, "structure_relaxed_by_dft": {"cubic_cell_side_angstrom": 11.386, "positions_angstrom": {"O": [[10.451, 5.871, 8.22], [8.537, 10.928, 2.527], [9.275, 8.484, 1.313], [0.531, 9.327, 1.484], [10.19, 10.523, 11.321], [5.824, 5.342, 10.035], [8.863, 1.647, 7.046], [3.385, 10.891, 6.274], [8.578, 2.264, 1.501], [8.504, 5.965, 0.259], [0.756, 6.054, 11.093], [0.897, 10.627, 7.32], [10.442, 0.867, 5.431], [1.598, 2.102, 2.79], [7.922, 3.078, 3.931], [5.428, 6.374, 5.509], [2.775, 10.644, 0.822], [4.103, 4.941, 0.961], [8.937, 5.835, 2.953], [7.944, 0.791, 4.725], [7.819, 10.092, 10.105], [6.395, 7.624, 1.159], [5.221, 9.351, 4.438], [8.037, 3.575, 10.389], [11.373, 4.044, 9.954], [5.887, 1.595, 2.532], [11.21, 7.45, 5.803], [4.548, 3.938, 3.51], [2.923, 0.544, 8.835], [3.497, 4.801, 6.066], [1.491, 9.081, 4.911], [6.087, 8.541, 7.053], [3.594, 2.204, 1.283], [1.555, 3.874, 0.837], [3.352, 8.69, 2.719], [6.369, 7.776, 9.614], [7.272, 7.922, 3.493], [1.129, 10.093, 10.062], [7.2, 10.848, 7.455], [3.257, 11.036, 3.475], [5.172, 10.06, 1.74], [10.224, 8.446, 3.714], [10.406, 4.306, 1.085], [8.586, 7.326, 6.714], [2.183, 5.74, 3.677], [1.358, 1.351, 0.133], [1.622, 1.016, 5.152], [6.826, 4.388, 1.674], [5.594, 2.807, 11.175], [4.614, 6.623, 8.077], [4.955, 10.113, 9.325], [4.438, 3.746, 8.495], [3.781, 7.278, 10.421], [0.893, 7.565, 8.478], [11.159, 0.326, 2.009], [10.636, 2.672, 3.874], [9.531, 4.141, 5.921], [2.772, 2.594, 6.886], [5.635, 1.654, 6.123], [9.791, 8.801, 9.009], [11.173, 10.482, 4.022], [10.227, 9.62, 6.29], [4.716, 6.661, 3.044], [0.311, 1.632, 7.677], [2.046, 4.841, 8.227], [3.601, 8.081, 6.189], [6.044, 1.509, 9.055], [7.156, 3.422, 7.843], [9.759, 11.374, 8.907]], "Si": [[11.207, 8.982, 4.968], [1.983, 2.352, 1.243], [9.433, 10.134, 9.931], [3.585, 10.206, 2.118], [5.094, 6.755, 9.668], [4.999, 7.383, 6.699], [0.262, 4.488, 0.093], [3.248, 4.026, 7.458]], "Sr": [[7.666, 5.599, 5.022], [3.931, 1.758, 4.426], [11.114, 5.322, 4.02], [9.613, 3.527, 8.415], [2.672, 6.838, 1.159], [2.752, 9.138, 8.652], [4.437, 0.629, 10.768], [7.663, 9.636, 5.28]], "Ta": [[5.548, 8.339, 2.714], [0.757, 5.859, 9.123], [10.194, 7.702, 7.44], [10.226, 9.892, 2.297], [10.614, 0.133, 7.228], [8.457, 4.07, 0.747], [5.053, 3.564, 1.505], [0.823, 10.834, 0.261], [9.199, 2.449, 5.182], [6.103, 3.558, 9.455], [0.327, 1.029, 3.82], [7.666, 1.302, 2.864], [6.532, 9.476, 8.798], [8.178, 7.084, 1.744], [3.885, 5.494, 4.321], [6.879, 1.38, 7.372], [2.123, 0.827, 7.257], [3.311, 9.587, 4.945]]}}, "run_times": ["melt and quench on the learned potential PET-MAD-S 1.6 (with VASP's single points, to correct its pressure), 6 runs (101 to 104 atoms): 6,668 to 9,608 s each on 4 vCPUs (AMD EPYC, Intel Xeon).", "r²SCAN+rVV10 relaxation in VASP, 6 runs (101 to 104 atoms): 601 to 1,865 s each on 16 vCPUs (AMD EPYC, Intel Xeon).", "r²SCAN response to a field in VASP, 4 runs (101 to 104 atoms): 1,218 to 4,539 s each on 16 vCPUs (AMD EPYC, Intel Xeon).", "r²SCAN+rVV10 force constants in VASP, 4 runs (101 to 104 atoms): 576 to 825 s each on 16 vCPUs (AMD EPYC).", "r²SCAN+rVV10 elastic constants in VASP, 6 runs (101 to 104 atoms): 961 to 1,936 s each on 16 vCPUs (AMD EPYC, Intel Xeon).", "HSE06 levels in VASP, 4 runs (101 to 104 atoms): 282 to 322 s each on 16 vCPUs (AMD EPYC, Intel Xeon).", "r²SCAN optical spectrum in VASP, 4 runs (101 to 104 atoms): 757 to 1,254 s each on 16 vCPUs (AMD EPYC).", "r²SCAN response to a field in VASP (again, by damped steps, as the Born charges had missed their sum rule) (104 atoms): 2,985 s on 16 vCPUs (AMD EPYC)."]}